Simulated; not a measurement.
{"formula": "BaPt2Au4", "space_group": "I4/mmm", "property": "plasma frequency and Fermi velocity", "method": {"name": "r²SCAN", "program": "The DFT code and BoltzTraP2 26.3.1", "known_error": "In our tests on 28 metals, its plasma frequencies missed the measured ones by 13% in the median and were mostly too high, most of all in the magnets Fe and FeSn, at 1.7 and 2.6 times the measured."}, "notes": ["BoltzTraP2 interpolated the bands from 405 irreducible k-points. The sums over the Fermi surface are at 300 K, without spin–orbit coupling. The plasma frequency is Drude's, unscreened. All electrons are taken to have one mean free path λ, which isn't calculated. Correlations that make electrons heavier are left out."], "values": {"plasma_frequency_eV": 3.78, "rms_fermi_velocity_1e5_m_per_s": 5.21, "resistivity_times_mean_free_path_1e-16_ohm_m2": 19.4, "lowest_plasma_frequency_eV": 2.61, "highest_plasma_frequency_eV": 4.24, "resistivity_times_mean_free_path_along_best_axis_1e-16_ohm_m2": 15.9, "resistivity_times_mean_free_path_along_worst_axis_1e-16_ohm_m2": 34.8}, "structure": {"cell": {"a": 7.08, "c": 5.536}, "sites": [["Ba", "2a", 0, 0, 0], ["Pt", "4d", 0, 0.5, 0.25], ["Au", "8h", 0.3035, 0.3035, 0]], "relaxed_in": "r²SCAN", "starting_structure": "a calculated one from the Alexandria database"}, "ground_state": {"method": "r²SCAN", "program": "dft", "energy_above_hull_meV_per_atom": 102, "magnetic_order": "none"}, "notes_on_the_results": {"notes": ["The plasma frequency is 4.24 eV in the ab plane and 2.61 along c, with a root mean square of 3.78. On their own k-mesh, these sums have 0.40 states per eV and atom at the Fermi level.", "The resistivity times λ is 15.9 × 10⁻¹⁶ Ω m² in the ab plane and 34.8 along c, with a harmonic mean of 19.4."]}, "run_times": {"this_property": ["r²SCAN single point with band energies, 2 runs (7 atoms, 7×7×7 k-mesh): 26 s (bands at 75 k-points) and 35 s (bands at 150 k-points) on 4 vCPUs (Intel Xeon).", "r²SCAN single point with band energies, 3 runs (7 atoms, 7×7×7 k-mesh): from 13 s (bands at 405 k-points) to 17 s (bands at 320 k-points) on 16 vCPUs (Intel Xeon), summing to 44 s.", "BoltzTraP2, band interpolation and Boltzmann transport, 3 runs (7 atoms, 7 bands): from 11 s (405 irreducible k-points) to 12 s (150 irreducible k-points) on 4 vCPUs (AMD EPYC), summing to 35 s.", "Together these used 18 vCPU-minutes."]}}